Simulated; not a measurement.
{"formula": "TiCoGe", "space_group": "P-62m", "property": "phonon-limited electrical resistivity", "method": {"name": "An attempt at harmonic phonons and their coupling to each spin's electrons by linear response in PBEsol, without spin–orbit coupling", "program": "dft", "known_error": "It leaves out magnons and disorder of the spins, and in our tests it gave 0.24 to 0.79 times the measured resistivities of seven magnets that are ordered at 300 K, and Fe's current a polarisation of 21%, against 77% measured in a film (arXiv:2412.20531)."}, "notes": ["It's in PBEsol since we don't run r²SCAN's linear response on magnets.", "The remaining notes are on the crystal's structure and ground state.", "r²SCAN can give a metal moments that are too large, or that the real one lacks, and can choose the wrong order."], "caution": "Some of these results are doubtful; see the notes after them.", "values": {"resistivity_300K_microohm_cm": null}, "structure": {"cell": {"a": 6.263, "c": 3.618}, "sites": [["Ti", "3f", 0.4211, 0, 0], ["Co", "3g", 0.7521, 0, 0.5], ["Ge", "1a", 0, 0, 0], ["Ge", "2d", "1/3", "2/3", 0.5]], "relaxed_in": "r²SCAN", "starting_structure": "a calculated one from the Materials Project"}, "ground_state": {"method": "r²SCAN", "program": "dft", "energy_above_hull_meV_per_atom": 0, "magnetic_order": "antiferromagnetic"}, "notes_on_the_results": {"notes": ["No value is given. PBEsol loses or turns 73% of its moments, so the response would be of another state than the ground state's. Either state may be the real one.", "In PBEsol it has an imaginary harmonic phonon, of 3.5i meV at Γ, as folded into the magnetic cell's zone. In this magnetic order the crystal may distort, or be held by its atoms' own motion, or the functional may be wrong. A mode this small can also come from too few k-points. In that phonon, Co has 39% of the atoms' mean square displacement, Ge 31% and Ti 30%. That displacement is 100% along c. Of the mean square motion between Co and its nearest neighbours (Co and Ge), nearly all is across the bonds. The run stops at the first phonon past about 2.5i meV, so any that it hadn't reached may be more strongly imaginary.", "The run wasn't on the structure given, but on the one to which it relaxes again in PBEsol."]}, "run_times": {"this_property": ["PBEsol single point (18 atoms, 4×4×4 k-mesh, spin-polarised): 65 s on 4 vCPUs (Intel Xeon).", "PBEsol single point (18 atoms, 448 k-points, spin-polarised): 26 s on 16 vCPUs (AMD EPYC).", "PBEsol relaxation (18 atoms, 180 k-points, spin-polarised, 7 steps): 31 s on 16 vCPUs (AMD EPYC).", "PBEsol DFPT electron–phonon coupling with its ground state and Boltzmann resistivity, stopped early after an imaginary phonon (18 atoms, 6×6×6 k-mesh, 2×2×2 q-mesh, spin-polarised): 11 min on 60 vCPUs (Intel Xeon).", "Together these used 11 vCPU-hours."]}}